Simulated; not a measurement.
{"formula": "GaSe2", "space_group": "Pm", "property": "spontaneous polarisation and its reversal", "method": {"name": "r²SCAN+rVV10, by the Berry phase along a path from a relaxed non-polar structure, at 0 K", "program": "The DFT code, with our own scripts for that structure, the path, the branch and the barrier", "known_error": "In our tests on 22 ferroelectric phases, the polarisation at 0 K was typically 28% from the one measured at finite temperature and usually too high, by half or more in all five with barriers under 5 meV per atom. At worst it was 6.6 times the measured one in SrBi₂Ta₂O₉ and 3.5 times in Sn₂P₂S₆, or 1.9 and 2.3 times other published values, which we took up only after seeing those misses. No measurement tests the barrier or the field."}, "notes": ["The polarisation is the change from the reference, a non-polar structure halfway to the reversed crystal, on the one branch that the Berry phase follows over 7 points of a path from there to the crystal, which are interpolated and not relaxed. It is the charge that this route carries, and one that moves other atoms, or turns whole molecules, can give another size or the opposite sign.", "The components add as vectors along the cell's oblique axes, and so aren't projections.", "The reference was relaxed with its symmetry held, and is given with its own axes, origin and order of sites.", "The ideal field comes from the path's steepest slope of the energy against the polarisation, with the whole crystal turning over at once. Real crystals switch at far lower fields, by moving the walls between domains, if they don't break down first.", "The search went on to far references, which take a large shear, or a shift of over 1.2 Å for some atom or 0.56 Å as a root mean square.", "References were sought only in the crystal's primitive cell. An antipolar order that needs a larger cell wasn't tried, and could lie far lower, even below the crystal."], "caution": "Some of these results are doubtful; see the notes after them.", "structure": {"cell": {"a": 5.867, "b": 3.723, "c": 7.082, "beta": 102.98}, "sites": [["Ga", "1a", 0, 0, 0], ["Ga", "1b", 0.2765, 0.5, 0.7404], ["Se", "1a", 0.2922, 0, 0.4964], ["Se", "1a", 0.4132, 0, 0.9957], ["Se", "1a", 0.9043, 0, 0.3063], ["Se", "1b", 0.8606, 0.5, 0.7764]], "relaxed_in": "r²SCAN+rVV10", "starting_structure": "a calculated one from the Alexandria database"}, "values": {"spontaneous_polarisation_μC_per_cm2": 12.4, "switching_barrier_upper_bound_meV_per_atom": 38.9, "polar_well_depth_upper_bound_meV_per_atom": -6.4, "ideal_switching_field_upper_bound_MV_per_cm": 67.0, "its_components_along_the_axes_μC_per_cm2": {"a": -2.4, "c": -12.7}, "quanta_between_branches_μC_per_cm2": {"a": 62.4, "c": 75.3}, "shifts_along_the_polarisation_Å": {"Ga1": 0.08, "Ga2": 0.25, "Se1": -0.24, "Se2": 0.07, "Se3": 0.13, "Se4": 0.04}, "reference_band_gap_eV": 0.84, "reference_energy_above_the_crystal_meV_per_atom": -6.4, "reference_structure": {"space_group": "P-1", "cell": {"a": 3.841, "b": 6.063, "c": 6.975, "alpha": 71.71, "beta": 86.89, "gamma": 84.01}, "sites": [["Ga", "2i", 0.2142, 0.1359, 0.1177], ["Se", "2i", 0.0925, 0.1928, 0.4316], ["Se", "2i", 0.2926, 0.7246, 0.1118]]}}, "ground_state": {"method": "r²SCAN+rVV10", "program": "dft", "energy_above_hull_meV_per_atom": 105, "magnetic_order": "none"}, "notes_on_the_results": {"notes": ["The shifts of the crystal's sites run from the reference to the crystal, and are measured from the mean of the Se atoms. The largest shift in any direction is 0.86 Å, of Se.", "Barrier to reversal: at most 38.9 meV per atom, which is the rise out of the reference, since that lies lower. The crystal needs only 32.5 meV per atom, or less, to fall into it, over a hump at 33% of the way. The points between the two are interpolated and not relaxed, and another route could be easier.", "The path has a gap at every point that was calculated.", "A far one, in space group P2/m, lies 479 meV per atom above the crystal. It gives no polarisation, since it has no gap, or one under 0.15 eV, in r²SCAN+rVV10 (whose gaps are usually too narrow).", "Of three far references that were found, DFT was given only the nearest two.", "The reference lies below the crystal, so the crystal is at best metastable.", "The remaining notes are on the crystal's structure and ground state.", "The crystal's relaxation began in space group P1 with 6 atoms in the primitive cell, and ended within 0.03 Å of the higher symmetry of space group Pm.", "In r²SCAN+rVV10, a gap as narrow as this crystal's is often half the real one, or less."]}, "run_times": {"this_property": ["r²SCAN+rVV10 relaxation, 8 runs (6 atoms): from 8 s (288 k-points, 2 steps) to 22 s (120 k-points, 18 steps) on 16 vCPUs (AMD EPYC), summing to 2.0 min.", "r²SCAN+rVV10 single point with band energies (6 atoms, 140 k-points, bands at 428 k-points): 10 s on 16 vCPUs (AMD EPYC).", "r²SCAN+rVV10 single point with band energies, 2 runs (6 atoms, 140 k-points): 12 s (bands at 37 k-points) and 15 s (bands at 15 k-points) on 4 vCPUs (AMD EPYC).", "r²SCAN+rVV10 single point with Berry-phase polarisation, 7 runs (6 atoms, 462 k-points): 9 to 37 s each on 16 vCPUs, summing to 2.5 min.", "The learned potential PET-OMat, screening of polarisation-switching paths (6 atoms, 3 paths): 12 s on 4 vCPUs (Intel Xeon).", "r²SCAN+rVV10 single point, 2 runs (6 atoms): 8 s (588 k-points) and 9 s (300 k-points) on 16 vCPUs (AMD EPYC).", "Together these used 81 vCPU-minutes."]}}